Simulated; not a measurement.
{"formula": "UAuGe", "space_group": "P6_3/mmc", "property": "orbital make-up of the electronic states", "method": {"name": "r²SCAN, with Löwdin's projections of the states", "program": "our DFT code", "known_error": "In our tests on 61 crystals, our DFT code and VASP agreed within 0.05 eV on a centre and 1 point on a share nine times in ten, but another choice of orbitals often changes a share by 10 to 60% of itself, and typically moves a centre by 0.1 eV, or by 0.3 for an early metal's d and 0.7 for a metal's p."}, "notes": ["Our DFT code projects the states on free atoms' orbitals, made orthogonal by Löwdin's method, and our own script averages over energy, so counts and shares are approximate.", "A shell's centre is the mean energy of the middle 80% of its filled states, over all its element's atoms, and its marks are the means around their 10% and 90% points. Its count includes its share of the bonds, so a formally empty shell has one too.", "Energies are from the Fermi level, and states are counted down to −12 eV, or −17 for U 6d, Ge 4s and Ge 4p. A shell may have gaps between its marks, so its centre is a mean and needn't be a level. Weight in a distant band can pull a mark far out, and the centre too.", "In reality the 5f states of U are much changed by spin–orbit coupling and by correlation, which are left out, so their figures are only a rough guide.", "Densities of states are of both spins, and are converged to about 5%, except beside narrow peaks and in dips. Those at the Fermi level are averaged over about 0.1 eV, so beside a steep edge they take in its tail.", "The rest of the states lies in shells that aren't named, such as most elements' outer s, or in no orbital, as between the atoms. Most metals' empty p shells aren't projected on, so their neighbours' counts and shares take in part of that weight.", "The d shell of U is wide enough to take in part of the neighbours' states, so its weight in the filled states and at the Fermi level can be too high.", "These states are calculated without spin–orbit coupling, which would split Au 5d.", "The remaining notes are on the crystal's structure and ground state.", "A partly filled 5f shell has several states in r²SCAN, and a calculation can end in one that is up to 0.1 eV per atom above the lowest, with another gap and another ranking of the magnetic orders. In our tests, r²SCAN's volumes for metals with moments on uranium ran from 4% too small to 7% too large.", "DFT can miss strong correlation in the 5f bands of uranium, so the real states at the Fermi level may be quite different.", "r²SCAN can give a metal moments that are too large, or that the real one lacks, and can choose the wrong order."], "caution": "The crystal's structure or ground state is in some doubt; see the notes after the results.", "structure": {"cell": {"a": 4.408, "c": 15.803}, "sites": [["U", "2a", 0, 0, 0], ["U", "2b", 0, 0, 0.25], ["Au", "4f", "1/3", "2/3", 0.1407], ["Ge", "4f", "1/3", "2/3", 0.6119]], "relaxed_in": "r²SCAN", "starting_structure": "a measured one from the Crystallography Open Database"}, "values": {"filled_shells": {"U 6d": {"electrons_per_atom": 2.5, "centre_eV": -2.99, "lower_mark_eV": -8.0, "upper_mark_eV": -0.4}, "U 5f": {"electrons_per_atom": 3.0, "centre_eV": -0.6, "lower_mark_eV": -2.0, "upper_mark_eV": -0.2}, "Au 5d": {"electrons_per_atom": 9.4, "centre_eV": -5.41, "lower_mark_eV": -6.3, "upper_mark_eV": -4.0}, "Ge 4s": {"electrons_per_atom": 1.4, "centre_eV": -8.78, "lower_mark_eV": -10.0, "upper_mark_eV": -3.6}, "Ge 4p": {"electrons_per_atom": 3.0, "centre_eV": -2.76, "lower_mark_eV": -6.2, "upper_mark_eV": -0.9}}, "states_at_the_fermi_level_per_eV_per_atom": 0.88, "mean_states_per_eV_per_atom_in_ranges_from_the_fermi_level": {"−1.5 to 0 eV": 1.15, "−0.3 to 0 eV": 1.09, "0 to 0.3 eV": 0.6, "0 to 1.5 eV": 1.07}, "shares_at_the_fermi_level_percent": {"U 5f": 47, "U 6d": 32, "Ge 4p": 10, "Au 5d": 5, "Ge 4s": 1, "the rest": 6}, "states_at_the_fermi_level_per_eV_per_atom_of_its_element": {"U 6d": 0.85, "U 5f": 1.24, "Au 5d": 0.13, "Ge 4s": 0.017, "Ge 4p": 0.26}}, "ground_state": {"method": "r²SCAN", "program": "our DFT code", "energy_above_hull_meV_per_atom": 0, "magnetic_order": "antiferromagnetic"}, "repeats": [{"of": "the analysis of the shells", "report": ["VASP has no result, since this run didn't finish."]}, {"of": "the analysis of the Fermi level", "report": ["VASP has no result, since this run didn't finish."]}], "notes_on_the_results": {"notes": ["Within 1.5 eV of the Fermi level the density of states, per eV and atom and averaged over about 0.1 eV, is highest (2.03) at +1.40 eV. Within 1.5 eV of the Fermi level it is lowest (0.32) at +0.55 eV.", "The remaining notes are on the crystal's structure and ground state.", "Learned potentials relaxed some other structures of this formula and put them higher, and DFT didn't calculate them, so one may still be lower.", "The ground state's moments on uranium are the spins alone, without the orbital moments that spin–orbit coupling brings. The real moments on uranium, and their order, may be quite different, and in many such metals they vanish.", "In its magnetic order, a distortion strains the crystal by up to 0.2% and shifts atoms by up to 0.02 Å, which is averaged out in the structure that is given."]}, "run_times": {"this_property": ["Our DFT code, r²SCAN single point with density of states (24 atoms, 120 k-points, 675-point k-mesh for the density of states, spin-polarised): 3.6 min on 16 vCPUs (AMD EPYC)."]}}